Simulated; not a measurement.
{"formula": "TaMo3", "space_group": "P2_1/m", "property": "orbital make-up of the electronic states", "method": {"name": "r²SCAN, with Löwdin's projections of the states", "program": "our DFT code", "known_error": "In our tests on 61 crystals, our DFT code and VASP agreed within 0.05 eV on a centre and 1 point on a share nine times in ten, but another choice of orbitals often changes a share by 10 to 60% of itself, and typically moves a centre by 0.1 eV, or by 0.3 for an early metal's d and 0.7 for a metal's p."}, "notes": ["Our DFT code projects the states on free atoms' orbitals, made orthogonal by Löwdin's method, and our own script averages over energy, so counts and shares are approximate.", "A shell's centre is the mean energy of the middle 80% of its filled states, over all its element's atoms, and its marks are the means around their 10% and 90% points. Its count includes its share of the bonds, so a formally empty shell has one too.", "Energies are from the Fermi level, and states are counted down to −17 eV. A shell may have gaps between its marks, so its centre is a mean and needn't be a level. Weight in a distant band can pull a mark far out, and the centre too.", "Densities of states are of both spins, and are converged to about 5%, except beside narrow peaks and in dips. Those at the Fermi level are averaged over about 0.1 eV, so beside a steep edge they take in its tail.", "The rest of the states lies in shells that aren't named, such as most elements' outer s, or in no orbital, as between the atoms. Most metals' empty p shells aren't projected on, so their neighbours' counts and shares take in part of that weight.", "These states are calculated without spin–orbit coupling, which would split Ta 5d."], "values": {"filled_shells": {"Ta 5d": {"electrons_per_atom": 3.9, "centre_eV": -2.53, "lower_mark_eV": -4.4, "upper_mark_eV": -0.8}, "Mo 4d": {"electrons_per_atom": 5.2, "centre_eV": -2.61, "lower_mark_eV": -4.4, "upper_mark_eV": -1.0}}, "states_at_the_fermi_level_per_eV_per_atom": 0.39, "mean_states_per_eV_per_atom_in_ranges_from_the_fermi_level": {"−1.5 to 0 eV": 0.91, "−0.3 to 0 eV": 0.41, "0 to 0.3 eV": 0.44, "0 to 1.5 eV": 0.68}, "shares_at_the_fermi_level_percent": {"Mo 4d": 62, "Ta 5d": 19, "the rest": 19}, "states_at_the_fermi_level_per_eV_per_atom_of_its_element": {"Ta 5d": 0.3, "Mo 4d": 0.33}}, "structure": {"cell": {"a": 5.286, "b": 4.505, "c": 5.509, "beta": 100.12}, "sites": [["Ta", "2e", 0.123, 0.25, 0.1849], ["Mo", "2e", 0.1283, 0.25, 0.6859], ["Mo", "2e", 0.6176, 0.25, 0.9369], ["Mo", "2e", 0.6311, 0.25, 0.4409]], "relaxed_in": "r²SCAN", "starting_structure": "a calculated one from the Alexandria database"}, "ground_state": {"method": "r²SCAN", "program": "our DFT code", "energy_above_hull_meV_per_atom": 7, "magnetic_order": "none"}, "notes_on_the_results": {"notes": ["Within 1.5 eV of the Fermi level the density of states, per eV and atom and averaged over about 0.1 eV, is highest (1.69) at −1.40 eV. Within 1.5 eV of the Fermi level it is lowest (0.37) at −0.05 eV."]}, "run_times": {"this_property": ["Our DFT code, r²SCAN single point with density of states (8 atoms, 392 k-points, 2,340-point k-mesh for the density of states): 62 s on 16 vCPUs (Intel Xeon)."]}}